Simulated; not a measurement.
{"stack_from_the_bottom_up": "Mo(110) | about 7.5 Cl atoms per nm² | Cu(111)", "subject": "The electrical resistance and the adhesion of a join that holds foreign atoms, such as an etch, a precursor or the air leaves, as at the floor of a via in a chip's wiring.", "series": ["Mo(110) | about 7.5 Cl atoms per nm² | another conductor (what changes is that conductor, and with it the match of the lattices)", "Cu(111) | about 7.5 Cl atoms per nm² | another conductor (what changes is that conductor, and with it the match of the lattices)", "About 7.5 foreign atoms per nm² between Mo(110) and Cu(111) (what changes is their element)"], "method": {"structure": "Plane-wave PAW r²SCAN in our DFT code, at 0 K, with a smooth cutoff centred on 450 eV and no spin–orbit coupling. The slab has 132 atoms and 77 Å², with vacuum beyond it and a dipole correction. Its crystals share one plane lattice, at which each bulk was relaxed along the normal. Each lead's outer planes keep that bulk's spacing, and the upper ones move as one block. The rest was relaxed with 12 k-points in the plane and 0.2 eV of Gaussian smearing, without spin.", "search": "The learned potentials PET-MAD-XS and PET-MAD proposed forms, in 1,980 relaxations and short anneals. Those varied each crystal's translation and twin, the foreign atoms' places, and the number of each lead's atoms at its face (by whole formula units), which come from or go to its bulk. 2 of 4 independent searches ended within 0.01 J/m² of PET-MAD's lowest. r²SCAN relaxed 13 forms, and the lowest that kept both leads' crystals whole is given. The faces, their orientation and the repeat were chosen, and the foreign atoms were kept at the join and from forming a gas's molecules, so their loss wasn't tried.", "resistance": "Landauer transmission at zero bias between two semi-infinite perfect crystals, from plane-wave PAW DFT in our DFT code, in r²SCAN, PBEsol and LAK (the meta-GGA of Lebeda, Aschebrock and Kümmel), all on one structure. The junction's potential comes from a slab of 257 atoms, with about 15 Å or more of each crystal, k-points that span 38 Å or more, a Gaussian smearing of 0.1 eV and no search for lower electronic states. Each crystal's potential comes from a bulk run of its own. The plane waves fade out smoothly around 450 eV in r²SCAN, 390 eV in PBEsol and 570 eV in LAK. The conductance per area, G, is averaged over the electrons' energies at 300 K, with the atoms at rest, and is summed over 58 inequivalent k-points in r²SCAN, on a fixed mesh of 14×8. With G₁ and G₂ the perfect crystals' ballistic conductances, the specific resistance is 1/G − (1/G₁ + 1/G₂)/2, a formula that takes the arriving electrons' directions to be randomised. 1 fΩ m² is 10⁻¹⁵ Ω m².", "adhesion": "The work of separation is the least that was found for a cut at the join, with the foreign atoms free to take any place on either face, so a fast crack may need more. The leads' atoms only relax after each such move, though that can rebuild a face. None comes from or goes to the bulk on parting, so the faces keep any vacancies of the join. The potentials relaxed 1,109 partings, and r²SCAN their best 6. Those came from two independent searches, whose works agreed within 0.01 J/m². They tried other places for the foreign atoms only in cuts that ran among them or within about a plane of the nearest, though then from any depth, and only relaxed the other cuts. Each half keeps the stack's plane lattice, and was shaken and relaxed by r²SCAN, with no other search for reconstructions. The energies are single points with 22 k-points and 0.15 eV of smearing, extrapolated to none, each with a search for lower electronic states, which tries other magnetic orders in r²SCAN only. PBEsol and RPBE use r²SCAN's structures, scaled evenly to their own mean volume of the two leads."}, "checks_and_errors": {"resistance": "This method missed its lab check. On sharp joins of 27 pairs of elemental metals, the main method differed from the resistances measured in cold, mostly sputtered multilayers by a factor of 1.8 on average, with 16 too high, and several off by over threefold. A magnet counted by a quarter of the sum of its two spins' resistances. Without the 4 pairs that mix most in those samples the mean factor was 1.6. Where two pairs' measurements differ by over 75%, it ordered them rightly 83% of the time. Through a layer of h-BN it was many orders of magnitude under the one measurement, whose transferred sheet may not have been in clean contact. We found no usable measurement for a conducting liner, a residue or a compound's join. As a second code, SIESTA with TBtrans repeated 88 of our smaller junctions in PBEsol, on the same structures and by the same formula. Of those, 53 had a liner or residue, and 81 were drawn at random. It gave no result on 2 more. It hadn't finished 2 more. Our DFT code's whole resistance differed from SIESTA's by a median 1.9%, and by at most 17%.", "adhesion": "Works of adhesion missed our lab check, on 12 similar pairs, nearly all with Cu. Clean cells at 0 K differed from the measurements, most of which were made hot, by 99% of their size on average (10 too high).", "our_tests_of_these_stacks": "In 12 stacks, longer leads with refined k-points moved the resistance by under 4%, but by 9% through graphene. In eight, denser k-points moved the work by under 1%. The structure is far less sure. Nearly tied forms have differed twofold in resistance. In ten such joins a repeat of 1.6 to 2 times the area, with nearly the same amount, changed the resistance by a median 11% and by up to 33%. It changed the work by a median 11% and by up to 43%, except that the weakest join's doubled. Those changes include any misses of the searches. In 12 drawn at random, a search of twice the effort from another seed ended over 0.01 J/m² lower twice and higher twice, by up to 0.09 J/m² (about 4% of a typical work). ", "limits": "A join with foreign atoms is in the lowest form that was found with the conductors' faces free to rearrange, and not as a process would leave it. Leads of one conductor are aligned or twinned, so their clean join has no ordinary grain boundary and little or no resistance, whereas two conductors' has its own. The repeat is too small for wide islands. Semilocal functionals can make an oxide or a halide conduct too well."}, "layers_in_r²SCAN": {"lower Mo": {"crystal": "bcc", "surface_cells": 11, "principal_strains_in_the_plane_percent": [1.7, -1.5], "strain_along_the_normal_percent": 0.0}, "Cl": {"atoms": {"Cl": 6}, "atoms_per_nm2": 7.8, "range_of_their_heights_A": 2.72}, "upper Cu": {"crystal": "fcc", "surface_cells": 14, "principal_strains_in_the_plane_percent": [1.5, -1.7], "strain_along_the_normal_percent": 0.0, "least_angle_between_its_closest_rows_and_those_of_the_crystal_below_deg": 4}, "atoms_added_to_the_lower_and_the_upper_lead's_perfect_face": [0, 1]}, "resistance": {"by_method": {"r²SCAN": {"specific_resistance_fOhm_m2": 2.02, "conductance_per_fOhm_m2": 0.3441, "perfect_crystal's_ballistic_conductance_per_fOhm_m2": {"lower Mo": 1.15, "upper Cu": 1.12}, "percent_of_channels_reflected": {"lower Mo": 70.1, "upper Cu": 69.2}, "percent_that_must_reflect_for_want_of_a_channel_at_the_same_wavevector_of_this_cell": {"lower Mo": 8.0, "upper Cu": 5.0}, "change_in_the_resistance_on_every_other_k_point_percent": -0.1}, "PBEsol": {"specific_resistance_fOhm_m2": 1.93, "conductance_per_fOhm_m2": 0.3574, "perfect_crystal's_ballistic_conductance_per_fOhm_m2": {"lower Mo": 1.2, "upper Cu": 1.11}, "percent_of_channels_reflected": {"lower Mo": 70.1, "upper Cu": 67.9}, "percent_that_must_reflect_for_want_of_a_channel_at_the_same_wavevector_of_this_cell": {"lower Mo": 10.0, "upper Cu": 3.0}, "change_in_the_resistance_on_every_other_k_point_percent": -0.3}, "LAK": {"specific_resistance_fOhm_m2": 2.11, "conductance_per_fOhm_m2": 0.3322, "perfect_crystal's_ballistic_conductance_per_fOhm_m2": {"lower Mo": 1.1, "upper Cu": 1.12}, "percent_of_channels_reflected": {"lower Mo": 69.8, "upper Cu": 70.2}, "percent_that_must_reflect_for_want_of_a_channel_at_the_same_wavevector_of_this_cell": {"lower Mo": 5.0, "upper Cu": 7.0}, "change_in_the_resistance_on_every_other_k_point_percent": -0.1}}, "range_across_methods_as_percent_of_their_mean": 8.8, "what_it_adds_to_a_via_of_10_by_10_nm_in_r²SCAN_ohm": 20.2}, "adhesion": {"the weakest cut": {"work_of_separation_J_m2": {"r²SCAN": 1.1, "PBEsol": 1.25, "RPBE": 0.43}, "Cl_atoms_on_each_half": {"lower": 4, "upper": 2}, "outer_layers_of_each_relaxed_half_ending_at_its_face": {"lower": "11 Mo / 7 Cu + 2 Cl / 2 Cl", "upper": "14 Cu / 8 Cu / 2 Cl"}, "work_functions_of_the_parted_faces_in_r²SCAN_eV": {"lower half": 5.01, "upper half": 5.39}}}, "other_low_forms": [{"r²SCAN_energy_over_the_given_form_J_m2": 0.002, "r²SCAN_specific_resistance_fOhm_m2": 2.05}, {"r²SCAN_energy_over_the_given_form_J_m2": 0.006, "r²SCAN_specific_resistance_fOhm_m2": 2.04}], "with_copper_for_comparison": {"Cu(111) | about 7.5 Cl atoms per nm² | Cu(111)": {"specific_resistance_fOhm_m2": {"r²SCAN": 3.69, "PBEsol": 2.92, "LAK": 4.34}, "work_of_separation_J_m2": {"r²SCAN": 0.26, "PBEsol": 0.26}}}, "bonds_and_charges_in_r²SCAN": {"Cl": {"its_atoms": {"Cl": {"atoms": 6, "mean_bader_charge_e": -0.59}}, "their_neighbours": {"Cl-Cl": {"shortest_A": 3.02}, "Cl-Cu": {"shortest_A": 2.21, "within_2.81_A": {"for_each_atom": 2.0, "mean_A": 2.46}}, "Cl-Mo": {"shortest_A": 2.4, "within_2.96_A": {"for_each_atom": 1.5, "mean_A": 2.5}}}, "the_leads'_atoms_within_its_range_of_heights": {"Cu": {"atoms": 15, "mean_bader_charge_e": 0.01}}, "the_leads'_atoms_that_it_touches_beyond_that_range": {"Mo": {"atoms": 7, "mean_bader_charge_e": 0.24}, "Cu": {"atoms": 6, "mean_bader_charge_e": 0.11}}}, "the leads' deeper relaxed planes": {"lower Mo": {"Mo": {"atoms": 22, "mean_bader_charge_e": 0.03}}, "upper Cu": {"Cu": {"atoms": 22, "mean_bader_charge_e": 0.01}}}, "net_bader_charge_e_per_nm2": {"Cl": -4.6}}, "notes": ["From the bottom up, the repeat's layers of atoms around the Cl are 11 Mo / 11 Mo / 7 Cu + 3 Cl / 8 Cu + 3 Cl (over 0.6 Å) / 14 Cu / 14 Cu, with 2.2, 2.1, 2.2, 2.1 and 2.1 Å between their mean heights. The plane there that the fewest bonds between the leads' atoms cross has 67% as many as in the lower crystal, counting a bond as fading from 2.77 to 3.09 Å."], "structure": {"about": "The relaxed slab. Its first 22 atoms and its next 28 are perfect crystal, which the lower and the upper lead continue.", "cell_A": [[6.7782, 0.0, 0.0], [-0.1807, 11.4156, 0.0], [0.0, 0.0, 35.0]], "atoms_A": [["Mo", 1.15, 5.189, 8.729], ["Mo", 3.631, 4.151, 8.729], ["Mo", 6.113, 3.113, 8.729], ["Mo", 1.816, 2.076, 8.729], ["Mo", 4.297, 1.038, 8.729], ["Mo", 0.0, 0.0, 8.729], ["Mo", 2.301, 10.378, 8.729], ["Mo", 4.782, 9.34, 8.729], ["Mo", 0.485, 8.302, 8.729], ["Mo", 2.966, 7.264, 8.729], ["Mo", 5.447, 6.227, 8.729], ["Mo", 1.483, 3.632, 6.5], ["Mo", 3.964, 2.594, 6.5], ["Mo", 6.445, 1.557, 6.5], ["Mo", 2.148, 0.519, 6.5], ["Mo", 4.449, 10.897, 6.5], ["Mo", 0.152, 9.859, 6.5], ["Mo", 2.633, 8.821, 6.5], ["Mo", 5.114, 7.783, 6.5], ["Mo", 0.818, 6.746, 6.5], ["Mo", 3.299, 5.708, 6.5], ["Mo", 5.78, 4.67, 6.5], ["Cu", 0.625, 1.61, 25.877], ["Cu", 3.058, 0.795, 25.877], ["Cu", 5.311, 11.395, 25.877], ["Cu", 0.967, 10.58, 25.877], ["Cu", 3.4, 9.764, 25.877], ["Cu", 5.834, 8.949, 25.877], ["Cu", 1.49, 8.134, 25.877], ["Cu", 3.923, 7.318, 25.877], ["Cu", 6.357, 6.503, 25.877], ["Cu", 2.013, 5.687, 25.877], ["Cu", 4.446, 4.872, 25.877], ["Cu", 0.102, 4.057, 25.877], ["Cu", 2.535, 3.241, 25.877], ["Cu", 4.969, 2.426, 25.877], ["Cu", 5.972, 1.376, 27.942], ["Cu", 1.628, 0.561, 27.942], ["Cu", 3.881, 11.161, 27.942], ["Cu", 6.314, 10.345, 27.942], ["Cu", 1.97, 9.53, 27.942], ["Cu", 4.403, 8.715, 27.942], ["Cu", 0.059, 7.899, 27.942], ["Cu", 2.493, 7.084, 27.942], ["Cu", 4.926, 6.268, 27.942], ["Cu", 0.582, 5.453, 27.942], ["Cu", 3.016, 4.638, 27.942], ["Cu", 5.449, 3.822, 27.942], ["Cu", 1.105, 3.007, 27.942], ["Cu", 3.538, 2.191, 27.942], ["Mo", 0.114, 9.828, 15.439], ["Mo", 2.721, 8.849, 15.368], ["Mo", 5.032, 7.798, 15.334], ["Mo", 0.757, 6.745, 15.489], ["Mo", 3.32, 5.69, 15.287], ["Mo", 5.69, 4.569, 15.414], ["Mo", 1.427, 3.62, 15.442], ["Mo", 3.941, 2.564, 15.376], ["Mo", 6.443, 1.551, 15.345], ["Mo", 2.121, 0.533, 15.332], ["Mo", 0.473, 8.312, 13.216], ["Mo", 2.932, 7.255, 13.215], ["Mo", 5.47, 6.236, 13.176], ["Mo", 1.131, 5.179, 13.222], ["Mo", 3.618, 4.148, 13.201], ["Mo", 6.111, 3.094, 13.179], ["Mo", 1.811, 2.068, 13.18], ["Mo", 4.292, 1.039, 13.16], ["Mo", 6.765, -0.008, 13.186], ["Mo", 2.294, 10.364, 13.211], ["Mo", 4.783, 9.37, 13.16], ["Mo", 0.822, 6.749, 10.966], ["Mo", 3.296, 5.703, 10.967], ["Mo", 5.779, 4.667, 10.964], ["Mo", 1.486, 3.638, 10.959], ["Mo", 3.969, 2.59, 10.949], ["Mo", 6.452, 1.555, 10.95], ["Mo", 2.145, 0.524, 10.949], ["Mo", 4.447, 10.894, 10.953], ["Mo", 0.162, 9.857, 10.957], ["Mo", 2.63, 8.822, 10.96], ["Mo", 5.11, 7.781, 10.967], ["Cu", 6.406, 2.825, 17.568], ["Cu", 2.454, 10.772, 17.557], ["Cu", 2.53, 3.15, 19.692], ["Cu", 4.072, 3.602, 17.694], ["Cu", 0.89, 10.605, 19.668], ["Cu", 0.132, 0.174, 17.512], ["Cu", 4.986, 2.353, 19.658], ["Cu", 2.034, 1.952, 17.516], ["Cu", 4.848, 9.751, 17.574], ["Cu", 3.016, 0.775, 19.602], ["Cu", 5.281, 11.326, 19.599], ["Cu", 3.228, 9.827, 19.72], ["Cu", 0.579, 1.618, 19.574], ["Cu", 0.117, 4.016, 19.738], ["Cu", 3.505, 2.077, 21.743], ["Cu", 5.924, 1.253, 21.714], ["Cu", 1.575, 0.469, 21.724], ["Cu", 3.834, 11.079, 21.745], ["Cu", 6.259, 10.258, 21.717], ["Cu", 1.883, 9.463, 21.747], ["Cu", 4.337, 8.616, 21.728], ["Cu", -0.013, 7.829, 21.768], ["Cu", 2.416, 7.015, 21.811], ["Cu", 4.841, 6.145, 21.827], ["Cu", 0.509, 5.318, 21.861], ["Cu", 2.952, 4.519, 21.82], ["Cu", 5.427, 3.671, 21.798], ["Cu", 1.067, 2.885, 21.741], ["Cu", 2.056, 1.836, 23.809], ["Cu", 4.493, 1.032, 23.821], ["Cu", 0.148, 0.221, 23.811], ["Cu", 2.396, 10.83, 23.821], ["Cu", 4.828, 10.009, 23.8], ["Cu", 0.474, 9.193, 23.803], ["Cu", 2.912, 8.388, 23.802], ["Cu", 5.343, 7.562, 23.8], ["Cu", 0.993, 6.748, 23.849], ["Cu", 3.416, 5.932, 23.833], ["Cu", 5.857, 5.101, 23.844], ["Cu", 1.527, 4.282, 23.835], ["Cu", 3.964, 3.467, 23.83], ["Cu", 6.405, 2.642, 23.83], ["Cl", 1.926, 5.352, 17.212], ["Cl", 3.88, 5.153, 19.62], ["Cl", 1.297, 8.474, 17.326], ["Cl", 0.73, 6.506, 19.885], ["Cl", 5.71, 6.3, 17.168], ["Cu", 4.49, 1.048, 17.515], ["Mo", 4.456, 10.892, 15.384], ["Cl", 4.653, 8.192, 19.27]]}, "run_times": ["r²SCAN relaxation of a bulk crystal, in our DFT code, 2 runs (1 atoms): 4 to 5 s each on 8 vCPUs (AMD EPYC).", "r²SCAN relaxation of the bulk crystals on their common plane lattice, in our DFT code (1 atoms): 39 s on 16 vCPUs (AMD EPYC).", "search for the stack's forms with the learned potentials PET-MAD-XS and PET-MAD, 4 runs (132 to 133 atoms): 2,484 to 5,194 s each on 16 vCPUs (AMD EPYC, Intel Xeon).", "r²SCAN relaxation of the stack, in our DFT code, 13 runs (131 to 134 atoms): 995 to 2,302 s each on 16 vCPUs (AMD EPYC, AMD EPYC 9755, Intel Xeon, Intel Xeon 6975P-C).", "r²SCAN single point of a strained bulk crystal, in our DFT code (1 atoms): 69 s on 16 vCPUs (Intel Xeon 6975P-C).", "r²SCAN single point, in our DFT code, 3 runs (132 atoms): 72 to 82 s each on one H100.", "search for the weakest cut with the learned potentials PET-MAD-XS and PET-MAD, 2 runs (132 atoms): 299 to 748 s each on 16 vCPUs (AMD EPYC, Intel Xeon).", "r²SCAN relaxation of one of the parted halves, in our DFT code, 12 runs (65 to 67 atoms): 134 to 506 s each on 16 vCPUs (AMD EPYC, AMD EPYC 9755, Intel Xeon, Intel Xeon 6975P-C).", "r²SCAN single point, in our DFT code, 2 runs (66 atoms): 815 to 1,034 s each on 16 vCPUs (Intel Xeon 6975P-C).", "PBEsol relaxation of a bulk crystal, in our DFT code, 2 runs (1 atoms): 5 to 6 s each on 8 vCPUs (AMD EPYC).", "PBEsol single point, in our DFT code, 2 runs (66 atoms): 289 to 444 s each on 16 vCPUs (AMD EPYC).", "RPBE relaxation of a bulk crystal, in our DFT code, 2 runs (1 atoms): 5 to 6 s each on 8 vCPUs (AMD EPYC).", "RPBE single point, in our DFT code, 2 runs (66 atoms): 509 to 1,120 s each on 16 vCPUs (Intel Xeon).", "PBEsol single point, in our DFT code (132 atoms): 1,007 s on 32 vCPUs (Intel Xeon).", "RPBE single point, in our DFT code (132 atoms): 656 s on 32 vCPUs (AMD EPYC).", "r²SCAN transmission in our DFT code, 3 runs (257 atoms): 116 to 138 s each on one H100.", "PBEsol transmission in our DFT code (257 atoms): 135 s on one H100.", "LAK transmission in our DFT code (257 atoms): 157 s on one H100."]}